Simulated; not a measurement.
{"material": "amorphous Sb₃₆Ge₁₀Te₅₄", "nominal_atomic_percent": {"Ge": 10.0, "Sb": 36.0, "Te": 54.0}, "how_its_cells_were_made": "A learned potential (a NEP) cooled 6 melts of about 100 atoms (starting temperature 1200 K) at 2.1 K/ps, under 0.3 GPa, and another, PET-MAD, annealed them. VASP, in r²SCAN+rVV10 without spin, then relaxed each glass's atoms and volume at 0 K. The melts were cooled under a load, which was chosen to bring six trial glasses near their measured densities. So fast a quench leaves more disorder than a real glass has, and the composition may really crystallise or unmix.", "remarks": ["Some of these results are doubtful; see the notes after them."], "cells": 5, "density": {"method": "The volume that VASP's r²SCAN+rVV10 gave after the learned potential's quench.", "known_error": "It was about 4% under the measured density in 32 chalcogenide glasses and films.", "g_per_cm3": 5.78}, "thermal_conductivity": {"method": "Calculated by the harmonic theory of Allen and Feldman, in r²SCAN+rVV10 without spin, by our plane-wave PAW DFT code. That relaxed each cell's atoms again at its volume, to 0.003 eV/Å, and found its force constants by perturbation theory, at 300 eV and Γ. They were interpolated to 4×4×4 wavevectors, with the long-ranged forces of the Born charges. Those forces are left out in cells 2, 3, 4 and 5, where the filled and empty levels at that k-point, which may be a defect's, lie within 0.5 eV, and the levels there are smeared by 0.05 eV. A mode's diffusivity sums its couplings to the others by the heat flux, and we gave that sum's delta function a Gaussian's standard deviation of 0.27 to 0.28 meV, which is four spacings of the lower half of the modes. The modes have Bose–Einstein statistics, and the structure is frozen at every temperature. Anharmonicity, the long free paths of sound waves, any electrons' heat and a film's interfaces are left out.", "known_error": "It usually reads low, and it failed its check on changes. For about 35 chalcogenide glasses and films at room temperature, it gave a median of about 0.75 of the measured value, and 0.6 to 1.15 for eight in ten. Most bulk selenides read about 0.7, as did Ge₂Sb₂Te₅, the best-measured film, while one laboratory's films and two Te-rich glasses mostly read high. It followed the changes among bulk Ge–Ga–Se glasses, but among like tellurides it did worse than assuming none. Other temperatures are unchecked, and many such glasses soften or crystallise below 600 K.", "numerical_tests": "In tests on about ten chalcogenide cells, another k-point moved the value at 300 K by up to 4%, and the recommended 500 eV by about 1% at most. Leaving out the Born charges' forces lowered it by 2 to 6%. VASP's force constants, with our own sum, gave 7% more in one cell. Twice the atoms moved GeSe₂'s by −1 ± 3%.", "cautions": ["Some of these results are doubtful; see the notes after them."], "at_300_k_w_per_m_k": 0.153, "its_standard_error_over_the_cells": 0.004, "by_cell_at_300_k_w_per_m_k": {"1": 0.144, "2": 0.159, "3": 0.142, "4": 0.155, "5": 0.163}, "thermal_diffusivity_at_300_k_mm2_per_s": 0.13, "by_temperature_w_per_m_k": {"100 K": 0.143, "150 K": 0.149, "200 K": 0.151, "250 K": 0.152, "300 K": 0.153, "400 K": 0.153, "500 K": 0.153, "600 K": 0.154}, "notes_on_the_results": {"cautions": ["In cell 1, some interpolated modes away from Γ are imaginary, and are left out.", "In cell 1, halving or doubling the Gaussian changes the value at 300 K by 17%.", "In cell 1, halving or doubling the Gaussian changes the value at 100 K by 18%."]}}, "minimum_thermal_conductivity": {"method": "Cahill and Pohl's formula, for comparison, with the speeds of sound from Voigt's averages of VASP's r²SCAN+rVV10 elastic constants. For those a learned potential proposed how the ions follow a strain.", "known_error": "It reads high. For about 35 chalcogenides, the value at 300 K was a median 1.3 times the measured one, and 1.1 to 2.1 for eight in ten. Such cells' Young's moduli average about 14% under the measured ones, so the speeds are probably a little low.", "longitudinal_and_transverse_speeds_km_per_s": [2.27, 1.2], "at_300_k_w_per_m_k": 0.24, "at_high_temperature_w_per_m_k": 0.25}, "thermodynamics": {"method": "Our harmonic sums over the same r²SCAN+rVV10 modes of our DFT code, at constant volume.", "known_error": "They weren't checked against measurements. They leave out anharmonicity, expansion, the glass transition and the configurational entropy.", "heat_capacity_j_per_g_k": {"100 K": 0.173, "150 K": 0.191, "200 K": 0.198, "250 K": 0.201, "300 K": 0.203, "400 K": 0.205, "500 K": 0.206, "600 K": 0.207}, "vibrational_entropy_at_300_k_j_per_k_and_mole_of_atoms": 49.6, "zero_point_energy_mev_per_atom": 17.7}, "vibrations": {"method": "Our sums over the same harmonic r²SCAN+rVV10 modes and Allen–Feldman diffusivities of our DFT code, with the cells pooled. A participation ratio is 1 where all atoms share a mode's energy equally.", "known_error": "They weren't checked against measurements. In four cells of various glasses, VASP's wavenumbers agreed within about 5 cm⁻¹ (root mean square). So small a cell describes the lowest band poorly, and overstates a localised mode's participation ratio.", "columns": ["per cent of the modes", "their mean diffusivity in mm²/s", "per cent of the conductivity at 300 K", "their mean participation ratio at Γ", "per cent of the infrared intensity at Γ, by the Born charges of cell 1"], "by_wavenumber_per_cm": {"0 to 20": [3.5, 0.491, 13.5, 0.39, 1.2], "20 to 40": [12.8, 0.272, 27.4, 0.5, 5.1], "40 to 60": [16.6, 0.19, 24.7, 0.51, 8.2], "60 to 80": [15.1, 0.136, 16.1, 0.45, 12.3], "80 to 100": [9.3, 0.078, 5.7, 0.3, 10.2], "100 to 120": [7.9, 0.054, 3.3, 0.2, 20.0], "120 to 140": [9.1, 0.058, 4.0, 0.24, 16.0], "140 to 160": [12.0, 0.043, 3.9, 0.23, 12.8], "160 to 180": [8.3, 0.023, 1.4, 0.14, 6.6], "180 to 200": [2.1, 0.003, 0.0, 0.03, 2.5], "200 to 220": [1.9, 0.002, 0.0, 0.03, 3.1], "220 to 240": [1.2, 0.001, 0.0, 0.03, 1.6], "240 to 260": [0.1, 0.0, 0.0, 0.03, 0.3], "260 to 280": [0.1, 0.0, 0.0, 0.03, 0.0]}}, "notes_on_the_results": {"remarks": ["5 of the 6 melts showed Bragg peaks at first, and ended amorphous only when cooled again, faster.", "1 of the 6 melts ended with crystallites or stacked layers, and is left out."]}, "run_times": ["r²SCAN+rVV10 relaxation, perturbation theory with a field and Allen–Feldman sums in our DFT code (100 atoms): 3,069 s on 16 vCPUs (AMD EPYC).", "r²SCAN+rVV10 relaxation, perturbation theory and Allen–Feldman sums in our DFT code, 4 runs (100 atoms): 2,865 to 3,611 s each on 16 vCPUs (AMD EPYC)."]}